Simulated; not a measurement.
{"formula": "ZnCr2O4", "space_group": "Fd-3m", "property": "the electronic and static permittivities, Born charges and optical vibrations at Γ", "method": {"name": "the dielectric response, starting from the crystal as relaxed in PBEsol", "program": "our DFT code", "run_in": "PBEsol", "as_run": ["Our DFT code calculated the response to a field and the vibrations at Γ by perturbation theory in PBEsol, for the relaxed crystal, in its magnetic order and averaged over that order's domains."], "by_quantity": ["birefringence: PBEsol, of the electrons alone, at long wavelengths; in size", "refractive index: PBEsol, of the electrons alone, at long wavelengths"], "in_general": "Perturbation theory gives the electronic permittivity and, except in most magnets, the Born charges. Where it can't take the ground state's functional, another stands in. Harmonic vibrations give the ions' part. Against measurements, r²SCAN's electronic permittivity was typically 5% off (HSE06's 2%), at worst 31% high or 66% low, and the top frequency 3%. Across 120 crystals, r²SCAN's static permittivity was typically 4% off below 20, and 21% above. Our DFT code gives the electrons' response and force constants. A repeat uses VASP. Our own scripts take slopes where runs give only forces or Berry phases, impose symmetry and sum rules, find the modes, and apply Gonze and Lee's formulas."}, "notes": ["Our DFT code calculated the response to a field and the vibrations at Γ by perturbation theory in PBEsol, for the relaxed crystal, in its magnetic order and averaged over that order's domains."], "structure": {"origin_choice": 2, "cell": {"a": 8.265}, "sites": [["Zn", "8a", 0.125, 0.125, 0.125], ["Cr", "16d", 0.5, 0.5, 0.5], ["O", "32e", 0.2612, 0.2612, 0.2612]], "relaxed_in": "PBEsol", "starting_structure": "a measured one from the Crystallography Open Database"}, "values": {"electronic_permittivity": 6.42, "static_permittivity": 11.4, "refractive_index": 2.534, "birefringence": 0, "lowest_optical_vibration_at_Γ_in_cm⁻¹": 164, "highest_vibration_at_Γ_without_the_longitudinal_shift_in_cm⁻¹": 668, "highest_vibration_at_Γ_with_the_longitudinal_shift_in_cm⁻¹": 668}, "notes_on_the_results": {"notes": ["Electronic permittivity ε∞, with the ions held: 6.42. Well below the gap and above the vibrations, the mean gives a refractive index of 2.534.", "Born charges in e, as means over directions: Zn +2.30, Cr +2.92 (principal values +2.27, +2.27 and +4.21), O −2.03.", "Static permittivity, with the ions free and the cell held: 11.4. Of the 4.93 that the ions add to the mean, 3.40 comes from the vibration at 485 cm⁻¹ (kinetic energy 65% O and 35% Cr), 0.68 from that at 164 cm⁻¹ (48% Zn, 35% Cr and 17% O) and 0.46 from that at 603 cm⁻¹ (79% O and 20% Cr). The polar vibrations' mean frequency, weighted by what each adds and taken over inverse squares, is 333 cm⁻¹.", "Optical vibrations at Γ, without the longitudinal shift, in cm⁻¹: 164* (×3), 179 (×3), 202 (×3), 281 (×2), 333* (×3), 388, 425 (×3), 442 (×2), 450 (×3), 468 (×2), 485* (×3), 496 (×3), 585 (×3), 603* (×3), 645, 668. Those marked * are infrared-active. The lowest one's kinetic energy is 48% Zn, 35% Cr and 17% O, and the highest one's 100% O. With the field that a long polar wave brings, the polar vibrations reach 661 cm⁻¹ at most, so the highest frequency is still the 668 of one that isn't polar."]}, "run_times": {"this_calculation": ["Our DFT code, PBEsol DFPT Γ-point phonons, permittivity and Born charges with their ground state (28 atoms, 64 k-points, 64-point k-mesh for the field's response in a reduced basis, spin-polarised): 15 min on 16 vCPUs (AMD EPYC)."]}}